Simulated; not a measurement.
{"formula": "Mg4Ru2GeSi", "space_group": "P-6m2", "property": "orbital make-up of the electronic states", "method": {"name": "r²SCAN, with Löwdin's projections of the states", "program": "our DFT code", "known_error": "In our tests on 61 crystals, our DFT code and VASP agreed within 0.05 eV on a centre and 1 point on a share nine times in ten, but another choice of orbitals often changes a share by 10 to 60% of itself, and typically moves a centre by 0.1 eV, or by 0.3 for an early metal's d and 0.7 for a metal's p."}, "notes": ["Our DFT code projects the states on free atoms' orbitals, made orthogonal by Löwdin's method, and our own script averages over energy, so counts and shares are approximate.", "A shell's centre is the mean energy of the middle 80% of its filled states, over all its element's atoms, and its marks are the means around their 10% and 90% points. Its count includes its share of the bonds, so a formally empty shell has one too.", "Energies are from the Fermi level, and states are counted down to −12 eV, or −17 for Ge 4s, Ge 4p and Si 3p. A shell may have gaps between its marks, so its centre is a mean and needn't be a level. Weight in a distant band can pull a mark far out, and the centre too.", "Densities of states are of both spins, and are converged to about 5%, except beside narrow peaks and in dips. Those at the Fermi level are averaged over about 0.1 eV, so beside a steep edge they take in its tail.", "The rest of the states lies in shells that aren't named, such as most elements' outer s, or in no orbital, as between the atoms. Most metals' empty p shells aren't projected on, so their neighbours' counts and shares take in part of that weight."], "structure": {"cell": {"a": 4.201, "c": 8.97}, "sites": [["Mg", "2g", 0, 0, 0.3352], ["Mg", "2h", "1/3", "2/3", 0.169], ["Ru", "1a", 0, 0, 0], ["Ru", "1d", "1/3", "2/3", 0.5], ["Ge", "1e", "2/3", "1/3", 0], ["Si", "1f", "2/3", "1/3", 0.5]], "relaxed_in": "r²SCAN", "starting_structure": "a calculated one from the Open Quantum Materials Database"}, "values": {"filled_shells": {"Ru 4d": {"electrons_per_atom": 7.9, "centre_eV": -2.1, "lower_mark_eV": -4.3, "upper_mark_eV": -0.7}, "Ge 4s": {"electrons_per_atom": 1.5, "centre_eV": -9.13, "lower_mark_eV": -10.1, "upper_mark_eV": -5.1}, "Ge 4p": {"electrons_per_atom": 3.3, "centre_eV": -3.44, "lower_mark_eV": -5.3, "upper_mark_eV": -0.7}, "Si 3p": {"electrons_per_atom": 3.3, "centre_eV": -3.32, "lower_mark_eV": -5.1, "upper_mark_eV": -0.7}}, "states_at_the_fermi_level_per_eV_per_atom": 0.55, "mean_states_per_eV_per_atom_in_ranges_from_the_fermi_level": {"−1.5 to 0 eV": 0.63, "−0.3 to 0 eV": 0.59, "0 to 0.3 eV": 0.53, "0 to 1.5 eV": 0.25}, "shares_at_the_fermi_level_percent": {"Ru 4d": 41, "Si 3p": 14, "Ge 4p": 14, "Ge 4s": 1, "the rest": 29}, "states_at_the_fermi_level_per_eV_per_atom_of_its_element": {"Ru 4d": 0.9, "Ge 4s": 0.047, "Ge 4p": 0.63, "Si 3p": 0.64}}, "ground_state": {"method": "r²SCAN", "program": "our DFT code", "energy_above_hull_meV_per_atom": 66, "magnetic_order": "none"}, "notes_on_the_results": {"notes": ["Within 1.5 eV of the Fermi level the density of states, per eV and atom and averaged over about 0.1 eV, is highest (1.45) at the lower end of that range. Within 1.5 eV of the Fermi level it is lowest (0.15) at +1.15 eV."]}, "run_times": {"this_property": ["Our DFT code, r²SCAN single point with density of states (8 atoms, 400 k-points, 2,592-point k-mesh for the density of states): 57 s on 4 vCPUs (AMD EPYC)."]}}